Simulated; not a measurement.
{"formula": "SrIr2Al3", "space_group": "Cmcm", "property": "optical response and colour of a metal", "method": {"name": "r²SCAN", "program": "dft", "known_error": "In our tests on 21 metals, its reflectance near 633 nm missed the measured one by 4 percentage points in the median, but by 19 to 28 in copper, TiN and AuAl₂, and in an earlier test by 38 in VN."}, "notes": ["The spectrum is that of independent particles, without local fields or spin–orbit coupling. The free electrons' damping isn't calculated, but taken as 0.1 eV. The transitions between bands are smeared by 0.1 eV, and their lifetimes, which would smooth peaks and dips, are left out.", "A reflectance is a flat surface's at normal incidence, and the colour is that of its mirror reflection in daylight. They and ε are means over polarisations. The film is free-standing and has that mean ε, and the sunlight is AM1.5G. The sphere is far smaller than the wavelength, and a value for a range is a mean over photon energy.", "The lowest plasmon is taken as the first energy at which ε₁ rises through zero with an ε₂ under 2, or under 5 if that zero is sharp. The strongest peak of energy loss can lie far higher. Over 8 eV ε₁ often grazes zero, so the plasmon can be many eV wide, and another zero could have counted. Its energy hasn't been tested against measurement."], "structure": {"cell": {"a": 10.333, "b": 7.848, "c": 5.616}, "sites": [["Sr", "4c", 0, 0.1532, 0.25], ["Ir", "8e", 0.3022, 0, 0], ["Al", "4c", 0, 0.5606, 0.25], ["Al", "8g", 0.1997, 0.7763, 0.25]], "relaxed_in": "r²SCAN", "starting_structure": "a calculated one from the Alexandria database"}, "values": {"unscreened_plasma_energy_of_free_electrons_eV": 3.45, "least_unscreened_plasma_energy_over_polarisations_eV": 3.32, "polarisation_of_plasmon_and_onset": "none, as they are those of the mean ε", "lowest_plasmon_eV": 16.0, "interband_onset_eV": null, "reflectance_percent": {"450 nm": 42, "550 nm": 45, "633 nm": 56, "650 nm": 59}, "permittivity_at_633_nm": {"ε1": -6.9, "ε2": 10}, "interband_ε2": {"0.5 eV": 55, "0.75 eV": 59, "1 eV": 42, "1.25 eV": 24, "1.5 eV": 19, "2 eV": 9.2, "3 eV": 6.5, "5 eV": 8.5}, "plasmonic_quality_−ε1/ε2_at_633_nm": 0.69, "colour_CIELAB": {"L*": 74, "a*": 4, "b*": 5, "C*": 7}, "sunlight_absorbed_by_an_opaque_piece_percent": 42, "daylight_through_a_10_nm_film_percent": 45, "width_of_hyperbolic_range_eV": 0.0, "absorption_of_a_small_sphere_in_water_um2_per_um3": {"400 to 700 nm": 25, "700 to 1350 nm": 6.6}, "mean_interband_ε2_from_800_to_2500_nm": 39}, "ground_state": {"method": "r²SCAN", "program": "dft", "energy_above_hull_meV_per_atom": 4, "magnetic_order": "none"}, "notes_on_the_results": {"notes": ["The free electrons' plasma energy is 3.45 eV (3.3 along a, 3.6 along b and 3.5 along c). The mean ε₁ first rises through zero at 2.95 eV, but with an ε₂ of 6.5 that is too damped to count as a plasmon. The lowest zero that is sharp, or has little loss, is the plasmon at 16.00 eV.", "Up to 8 eV, the mean ε₂ of the transitions between bands has a local peak of 8.8 at 5.3 eV. It is already over 1 at 0.3 eV, the lowest energy that is looked at, so no onset is given. A clear window, in which it stays under 1 just above the plasmon, is looked for only where the plasmon lies under 5 eV.", "At 633 nm, by axis, ε is −1.8 + 8.6i along a, −16 + 17i along b and −3.4 + 4.6i along c. Depending on the polarisation, it reflects 45% along a, 72% along b and 51% along c, a contrast of 28 points by the unrounded values.", "Between 0.5 and 5 eV, a small sphere of it in water absorbs with its most prominent peak at 2.00 eV, where its cross-section for each volume is 27 μm² per μm³ and ε is −2.6 + 4.3i for the polarisation that absorbs most. By 5 eV that cross-section has risen further, to 44. The sphere's plasmon needs ε₁ near −3.5 and a small ε₂.", "From 5.46 eV to 8 eV, the highest that is looked at, ε₁ is negative for one polarisation and positive for another, and that is the widest of several such stretches. But to count as hyperbolic it has to be larger in size than ε₂ in both, and no such range is 0.05 eV wide. Within that stretch it comes nearest at 6.88 eV, where ε is 0.92 + 5.0i along a, −0.18 + 4.3i along b and −1.1 + 7.3i along c."]}, "run_times": {"this_property": ["r²SCAN single point with independent-particle optics (12 atoms, 288 k-points, 97 empty bands): 41 min on 4 vCPUs (AMD EPYC)."]}}